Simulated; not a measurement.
{"formula": "Sr2ZrSnO6", "space_group": "Fm-3m", "property": "surface energy and band edges", "of": {"face": "(2 1 0)", "termination": "half a plane of Sr2O2, with ZrSnO4 at 0.91 Å beneath it as cut"}, "method": {"name": "r²SCAN on a slab, with HSE06 for the band edges that are marked so", "program": "dft", "known_error": "In our tests on ten faces, ionisation energies were on average 0.4 eV off in HSE06 and 0.8 in r²SCAN, and up to 1.1 and 1.7 too low (MgO), and seven faces' affinities 0.3 and 0.4 eV off on average, and up to 0.9 and 1.2; the surface energy is untested."}, "notes": ["The band edges are the crystal's own, and leave out the face's states in the gap.", "The cut leaves half of one plane on each side, and a face that ends in a whole plane can have very different values.", "The cut breaks 26.6 Sr–O (2.90 Å), 5.3 Zr–O (2.07 Å) and 2.7 Sn–O (2.04 Å) bonds per nm², for the two new faces together.", "The slab is bare and stoichiometric. A learned potential (PET-OMat) chose its cut and starting positions, from which r²SCAN relaxed it, with its middle held. A reconstruction may have been missed.", "The values leave out spin–orbit coupling.", "The remaining notes are on the crystal's structure and ground state.", "The gap in r²SCAN is typically 20 to 30% too narrow, by our tests."], "caution": "Some of these results are doubtful; see the notes after them.", "structure": {"cell": {"a": 8.204}, "sites": [["Sr", "8c", 0.25, 0.25, 0.25], ["Zr", "4a", 0, 0, 0], ["Sn", "4b", 0.5, 0.5, 0.5], ["O", "24e", 0.2518, 0, 0]], "relaxed_in": "r²SCAN", "starting_structure": "a calculated one from the Materials Project", "slab": {"atoms": 90, "thickness_A": 16.5, "surface_cell": {"a": 8.2, "b": 10.05, "gamma": 114.1}}}, "values": {"surface_energy_J_per_m2": null, "ionisation_energy_eV": 4.97, "electron_affinity_eV": -0.05, "ionisation_energy_hse06_eV": 5.63, "electron_affinity_hse06_eV": -0.26, "gap_at_face_eV": 3.36, "empty_surface_states_below_conduction_bottom_eV": 1.65, "tensile_surface_stress_averaged_over_directions_N_per_m": 1.8, "outer_atoms_move_out_from_slab_middle_A": {"O": -0.3, "Sr": -0.3}}, "ground_state": {"method": "r²SCAN", "program": "dft", "energy_above_hull_meV_per_atom": 33, "magnetic_order": "none"}, "notes_on_the_results": {"notes": ["Relaxed in a learned potential, the crystal would itself distort in this face's cell. That may have lowered the surface energy by up to 0.18 J/m², so it isn't given as a value. The slab's free planes may have distorted too, so its other values are less sure.", "The surface energy isn't converged with thickness: a thinner slab gives 1.53 J/m².", "Another cut of this face, which the learned potential puts about as low or lower, wasn't calculated to the end or failed a check.", "The remaining notes are on the crystal's structure and ground state.", "The crystal lies 33 meV per atom above another structure of this formula, one from Alexandria in space group P2_1/c."]}, "run_times": {"this_property": ["The learned potential PET-OMat, first guess at the structure, which DFT may not use (10 atoms): 8 s on 4 vCPUs (AMD EPYC).", "The learned potential PET-OMat, screening and relaxations of candidate slabs, 4 runs (at most 128 atoms): from 1.9 min (1 face) to 3.9 min (8 faces) on 16 vCPUs, summing to 11 min.", "r²SCAN single point, 16 runs: from 11 s (50 atoms, 16 k-points, cell with vacuum) to 12 min (80 atoms, 60 k-points, cell with vacuum) on 16 vCPUs, summing to 33 min.", "r²SCAN single point, 9 runs: from 11 s (10 atoms, 96 k-points) to 3.0 min (10 atoms, 1,620 k-points) on 4 vCPUs (Intel Xeon), summing to 7.6 min.", "r²SCAN relaxation in a fixed cell, 6 runs (cell with vacuum): from 29 s (60 atoms, 6 k-points, 9 steps) to 7.8 min (100 atoms, 4 k-points, 17 steps) on 16 vCPUs, summing to 17 min.", "r²SCAN single point with band energies, 2 runs (cell with vacuum): 1.8 min (90 atoms, 6 k-points, bands at 17 k-points) and 2.4 min (160 atoms, 4 k-points, bands at 14 k-points) on 16 vCPUs.", "r²SCAN single point with band energies (10 atoms, 4×4×4 k-mesh, bands at 1 k-point): 12 s on 4 vCPUs (Intel Xeon).", "HSE06 single point with band energies (10 atoms, 4×4×4 k-mesh, bands at 1 k-point): 7 s on 16 vCPUs (AMD EPYC).", "HSE06 single point (60 atoms, 4 k-points, cell with vacuum): 1.7 min on 16 vCPUs (Intel Xeon).", "Together these used 18 vCPU-hours.", "These runs were for 8 cuts of its faces together."]}}